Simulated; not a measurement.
{"formula": "Hf2RuPdSb2", "space_group": "I-42d", "property": "Mössbauer parameters", "of": {"nucleus": "121Sb"}, "method": {"name": "r²SCAN", "program": "dft", "known_error": "In our tests its isomer shifts missed 16 measured ones by 0.5 mm/s on average, and its quadrupole couplings missed 83 measured ones of various elements, three of them Sb's, by 10% in the median."}, "notes": ["The parameters are for atoms at rest. Velocities are for the γ ray of 37.13 keV. The coupling is eQVzz, for the ground level's tabulated quadrupole moment Q of −543 mb (Stone, IAEA, INDC(NDS)-0833, 2021).", "The isomer shift is against InSb, from the density at the nucleus by a straight line that is fitted to the measured shifts of 16 sites. In our tests that line put InSb itself at +0.47 mm/s, and not at zero. How well it ranks similar crystals hasn't been tested.", "Spin–orbit coupling is left out, which can move the gradients at and beside Hf and Sb. In our tests it moved some heavy elements' by next to nothing, and Bi's in Bi₂Se₃ by over half.", "Where the asymmetry is near 1, the signs and Vzz's axis say little."], "caution": "The crystal's structure or ground state is in some doubt; see the notes after the results.", "structure": {"cell": {"a": 6.305, "c": 12.571}, "sites": [["Hf", "8d", 0.244, 0.25, 0.125], ["Ru", "4a", 0, 0, 0], ["Pd", "4b", 0, 0, 0.5], ["Sb", "8d", 0.7554, 0.25, 0.125]], "relaxed_in": "r²SCAN", "starting_structure": "a calculated one from the Open Quantum Materials Database"}, "values": {"sites": {"Sb": {"isomer_shift_mm_per_s": 2.62, "quadrupole_coupling_mm_per_s": 2.71, "Vzz_1e21_V_per_m2": -6.19, "asymmetry": 0.83, "Vzz_axis": "at 35° to its shortest bond (to Ru)"}}}, "ground_state": {"method": "r²SCAN", "program": "dft", "energy_above_hull_meV_per_atom": 0, "magnetic_order": "none"}, "notes_on_the_results": {"notes": ["By Löwdin's projections, Sb's valence shell holds 1.48 s and 3.67 p electrons, of which the p orbital along the axis of Vzz holds 1.23 electrons, and the two across it 1.22 each on average. These counts move charge from anions to cations, so they compare only between sites with like neighbours, and to about 0.03 electron. In our tests an imbalance of under 0.2 electron followed the gradient poorly. In a few test crystals an s electron was worth about −19 mm/s of shift, and a p electron +1.", "The remaining notes are on the crystal's structure and ground state.", "Without spin–orbit coupling, a narrow gap in r²SCAN of a compound of Sb, Te, Hg or Tl can be too wide as well as too narrow."]}, "run_times": {"this_property": ["r²SCAN single point with electric field gradients (12 atoms, 147 k-points): 30 s on 4 vCPUs (AMD EPYC).", "r²SCAN single point (12 atoms, 147 k-points): 38 s on 4 vCPUs (AMD EPYC).", "Together these used 4.5 vCPU-minutes."]}}